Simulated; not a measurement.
{"kind": "the pinning of a ferroelectric domain wall by a point defect", "material": "AlN", "phase": "wurtzite (P6₃mc), whose non-polar parent has flat hexagonal layers. That phase is assumed, and needn't be the stable one, nor switch in practice", "condition": "a bulk crystal strained across its polar axis, by +2% in both directions, with c relaxed, as in a film", "wall": "180° wall on (10-10), the zigzag inversion boundary IDB*", "defect": "a vacancy of N, with a charge of +1", "site": "at (0.667, 0.333, 0) of the non-polar parent's cell", "method": "Plane-wave PAW DFT at 0 K, with no applied field and no zero-point energy, in our DFT code, whose builds are named with the runs below. The main method is r²SCAN+rVV10, on whose forces the structures were relaxed. The periodic cell has 216 sites and two walls, and is 25 Å long. Its vectors are held at the clean cell's, midway through a step. The defect repeats every 9.5 Å along the wall, one to 93 Å², and every energy is for that area. A uniform background balances its charge, with no correction. Its images make a charged sheet, whose field can attract a wall that is more polarisable than a domain. One wall was put at 4 places, 2.7 Å apart. At each, the defect began on its own site, wherever the switching had carried that, and its diffusion wasn't searched. Deep in a domain the defect lies 7.3 Å or more from either wall. Each time DFT relaxed it, the learned potential PET-MAD then relaxed 11 shaken copies, and DFT tried the lowest other forms that it found, and those from the wall's other places, if any. A wall's stated distance leaves out any slide or lean of under a fifth of a step. At its lowest place, the host's moves and any empty site count from a clean cell whose wall lies only about there, which can shift them by 0.1 Å or more. A climbing elastic band joins each place to the next. It began on the clean wall's path, and on another too where PET-MAD found a lower one from other orders of the moving rows. The wall was held flat, so that all the rows of atoms in one plane reverse together, and PET-MAD proposed the band's steps. A wall that moves row by row meets lower barriers. The values in r²SCAN, PBEsol, LDA and HSE06 are single points on the main method's structures, stretched to each one's own lattice, which tend to agree better than separate relaxations would. VASP 6.6.1 repeated the main method's points, with its own PAW potentials at 600 eV, and a roughly converged run put another spin state of one structure 2.8 eV higher. Our DFT code's energies are on a shifted 2×2×1 k-mesh, at a cutoff of 540 eV (510 in HSE06). Its search for lower electronic states was on for each of those points. They began as closed shells, and all of the main method's were also tested with spin.", "numerical_checks": "For 55 cases in AlN, GaN and ZnO, a cell of 1.5 or 2 times the area, with longer columns, changed 54 bindings by 0.012 eV on average (7% of their mean size, and 0.15 eV at most, though some under 0.04 eV rose by half or more), and one by 0.22 eV, or 46% (GaN's N vacancy with a charge of +3, which took another form in the wider cell). But the barrier through the defect, less the clean wall's, fell in 46 of the 47 that have one, on average by about 100% of its mean size, and in nine enough to change its sign. For three defects in PbTiO₃, at 2.25 times the area, those two changes were 27% and 87%. For six at HfO₂'s Pbca wall, at twice the area, they were 7% and 104%, and for a charged vacancy the second changed sign. At another of HfO₂'s (010) walls three bindings fell by 8 to 38%, most for a charged vacancy that had held the wall partway through a step. So barriers, and such bindings, hold only for the cell that is named. Other walls of fluorites, and the niobates, hadn't been compared so. In 16 cases VASP's bindings on the same structures differed by 4% on average. Three times as many shaken copies changed none of 15 defects in AlN, HfO₂ and PbTiO₃ by over 1 meV, but shakes can miss a lower form altogether. Only fluorites can have had such starts, and the method says if they did. ", "series": ["The 180° wall on (10-10), the zigzag inversion boundary IDB*, in AlN, a bulk crystal strained across its polar axis, by +2% in both directions, with c relaxed, as in a film, with a defect at (0.667, 0.333, 0) of the non-polar parent's cell, in a supercell of 216 sites, changing the defect", "The 180° wall on (10-10), the zigzag inversion boundary IDB*, in AlN, with a vacancy of N, with a charge of +1, at (0.667, 0.333, 0) of the non-polar parent's cell, changing the biaxial strain"], "lab_check": "No measured barrier or binding energy was found, nor any directly measured wall energy, so those are unchecked. The main method met five of six marks on walls' structure and gap, which were set beforehand. At GaN's (10-10) wall one domain's Ga layers lie 7.5 pm along c from the other's N layers, against a measured 8 ± 1 (7% less), and the wall expands by 4.7 pm, against 0 ± 4, which is the miss (1.7% of the planes' spacing; Labat et al., doi:10.1021/acsnano.5b03857). That plane is lower than (11-20), as is seen. The gap there is unchanged within 0.4%, where luminescence suggests a fall of 0.55% (arXiv:1607.04036). That met its mark only barely, so small changes of a gap shouldn't be trusted. In GaN with 31% Sc, the steps between facing columns are 2% larger for the metals, and 15% smaller for N, than those imaged in a film that its authors modelled at that share (arXiv:2312.08645).", "frame": "The wall lies in the xy plane, with the domain A above it and B below, and a step moves it upwards, so that B grows. From the non-polar parent, A's cations are shifted against its anions towards +x, and B's towards −x, and at a 90° wall both towards +z as well. A row is a line of atoms along x.", "meanings": "The binding energy is how far the lowest of the wall's places lies below the defect deep in the domain that it prefers. It's about zero or negative for a defect that repels the wall. The highest climb is the largest rise from any place to a later one as the wall passes, where steps beyond those calculated are taken to have the clean barrier.", "binding_energy_eV": {"r²SCAN+rVV10": 0.189, "r²SCAN": 0.186, "PBEsol": 0.168, "LDA": 0.175, "HSE06": 0.177, "r²SCAN+rVV10 in VASP": 0.186}, "energy_deep_in_B_less_that_deep_in_A_eV": {"r²SCAN+rVV10": 0.0, "r²SCAN": 0.0, "PBEsol": 0.0, "LDA": 0.0, "HSE06": 0.0, "r²SCAN+rVV10 in VASP": -0.001}, "clean_wall's_barrier_eV": {"r²SCAN+rVV10": 2.525, "r²SCAN": 2.541, "PBEsol": 2.288, "LDA": 2.367, "HSE06": 2.491, "r²SCAN+rVV10 in VASP": 2.552}, "barrier_of_the_step_through_the_defect_upwards_and_downwards_eV": {"r²SCAN+rVV10": [2.185, 2.396], "r²SCAN": [2.205, 2.417], "PBEsol": [1.973, 2.156], "LDA": [2.043, 2.233], "HSE06": [2.172, 2.381], "r²SCAN+rVV10 in VASP": [2.206, 2.417]}, "highest_climb_to_pass_the_defect_upwards_and_downwards_eV": {"r²SCAN+rVV10": [2.72, 2.735], "r²SCAN": [2.734, 2.748], "PBEsol": [2.458, 2.475], "LDA": [2.545, 2.561], "HSE06": [2.677, 2.688], "r²SCAN+rVV10 in VASP": [2.752, 2.759]}, "agreement": "The methods agree on the sign of the defect's binding energy to the wall, and span 11% of the largest value. The methods agree on the sign of the barrier of the step through the defect, as the mean of its two directions, less the clean wall's, and span 9% of the largest value. The methods agree on the sign of the highest climb to pass the defect, in the harder direction, less the clean wall's barrier, and span 11% of the largest value.", "as_the_wall_passes": {"states": ["defect deep in A", "wall 4.6 Å below the defect", "top of band 1", "wall 1.8 Å below the defect", "top of band 2", "wall 0.9 Å above the defect", "top of band 3", "wall 3.7 Å above the defect", "defect deep in B"], "energies_eV": {"r²SCAN+rVV10": [0.0, 0.01, 2.546, 0.022, 2.207, -0.189, 2.53, -0.024, 0.0], "r²SCAN": [0.0, 0.01, 2.563, 0.027, 2.232, -0.186, 2.548, -0.025, 0.0], "PBEsol": [0.0, 0.009, 2.307, 0.015, 1.988, -0.168, 2.291, -0.021, 0.0], "LDA": [0.0, 0.009, 2.386, 0.014, 2.057, -0.175, 2.369, -0.021, 0.0], "HSE06": [0.0, 0.01, 2.511, 0.032, 2.204, -0.177, 2.499, -0.025, 0.0], "r²SCAN+rVV10 in VASP": [0.0, 0.01, 2.572, 0.024, 2.23, -0.187, 2.565, -0.025, -0.001]}}, "in_r²SCAN+rVV10": {"clean_wall_energy_mJ_per_m2": 232, "single_domain": {"lattice_Å": {"a": 3.166, "c": 4.914}, "tensile_stress_GPa": {"a": 9.0, "c": 0.0}, "change_of_polarisation_as_the_wall_passes_by_Berry_phases_µC_per_cm2": 251.0}, "deep_in_A": {"a vacancy of N": {"distances_of_the_nearest_counter_ions_from_the_empty_site_Å": [1.96, 1.98, 1.99, 2.0, 3.02]}, "furthest_move_of_a_host_atom": "Al, by 0.09 Å"}, "deep_in_B": {"a vacancy of N": {"distances_of_the_nearest_counter_ions_from_the_empty_site_Å": [1.96, 1.99, 1.99, 2.0, 3.02]}, "furthest_move_of_a_host_atom": "Al, by 0.09 Å"}, "at_the_lowest_of_the_wall's_places": {"a vacancy of N": {"distances_of_the_nearest_counter_ions_from_the_empty_site_Å": [1.94, 1.94, 1.97, 2.07, 3.01]}, "furthest_move_of_a_host_atom": "Al, by 0.15 Å"}}, "from_the_last_filled_level_to_the_first_empty_one_on_the_k-mesh_deep_in_A_deep_in_B_and_at_the_lowest_place_eV": {"about": "The charged sheet bends the bands across this cell, which can narrow these by 1 eV or more, and in a squat cell its images can widen them. So they're neither the crystal's gap nor a lone defect's level.", "r²SCAN+rVV10": [3.92, 3.92, 3.83], "HSE06": [4.44, 4.44, 4.34], "with_the_walls_and_no_defect": {"r²SCAN+rVV10": 5.14, "HSE06": 5.9}}, "structure_in_r²SCAN+rVV10": {"about": "The atoms within 3.9 Å of the defect at the lowest of the wall's places, in Å from it.", "atoms": ["Al -0.544 -1.624 -0.918", "Al -0.544 1.624 -0.918", "Al 0.106 0.000 1.967", "Al 2.074 0.000 0.008", "N 2.001 0.000 1.877", "Al -3.005 0.000 -0.004", "N -2.427 -1.571 -0.889", "N -2.427 1.571 -0.889", "N 2.463 -1.584 -0.896", "N 2.463 1.585 -0.896", "N 0.016 1.578 -2.720", "N 0.016 -1.578 -2.720", "N 0.005 -3.163 0.002", "N 0.005 3.163 0.002", "N -0.449 -1.583 2.793", "N -0.449 1.583 2.793", "N -2.884 0.000 1.893", "Al -0.544 0.000 -3.650", "Al 1.918 1.581 -2.743", "Al 1.918 -1.581 -2.743", "Al 0.099 -3.170 1.915", "Al 0.099 3.171 1.915", "Al 1.935 -3.174 0.001", "Al 1.935 3.175 0.001"]}, "run_times": ["r²SCAN+rVV10 relaxation of the unit cell in our DFT code, with starts or steps proposed by the learned potential PET-MAD, and its Berry phases, 2 runs (4 atoms): 26 to 32 s each on 8 vCPUs (AMD EPYC).", "r²SCAN+rVV10 relaxations and elastic bands of a clean wall in our DFT code, with starts or steps proposed by the learned potential PET-MAD (36 atoms): 250 s on 8 vCPUs (AMD EPYC).", "r²SCAN+rVV10 single points in our DFT code, with a search for lower electronic states (36 atoms): 34 s on 8 vCPUs (AMD EPYC).", "r²SCAN+rVV10 relaxations and elastic bands of the clean wall in the defect's cell, in our DFT code, with starts or steps proposed by the learned potential PET-MAD (216 atoms): 1,580 s on 16 vCPUs (AMD EPYC).", "r²SCAN+rVV10 relaxations of the defect with the wall at one place, in our DFT code, with starts or steps proposed by the learned potential PET-MAD, 6 runs (215 atoms): 92 to 362 s each on 16 vCPUs (AMD EPYC, Intel Xeon).", "r²SCAN+rVV10 relaxations in our DFT code, where the defect's forms at the wall's places differed, from each other's: 9 s on 16 vCPUs (Intel Xeon).", "r²SCAN+rVV10 elastic bands of one step of the wall, in our DFT code, with starts or steps proposed by the learned potential PET-MAD, 3 runs (215 atoms): 857 to 3,102 s each on 16 vCPUs (Intel Xeon).", "r²SCAN+rVV10 single points in our DFT code, with a search for lower electronic states, 2 runs (215 to 216 atoms): 282 to 2,268 s each on 16 vCPUs (AMD EPYC, Intel Xeon).", "r²SCAN relaxation of the unit cell in our DFT code, with starts or steps proposed by the learned potential PET-MAD, and its Berry phases, 2 runs (4 atoms): 22 to 35 s each on 8 vCPUs (AMD EPYC).", "r²SCAN single points in our DFT code, with a search for lower electronic states, 2 runs (215 to 216 atoms): 124 to 493 s each on 16 vCPUs (AMD EPYC, Intel Xeon).", "PBEsol relaxation of the unit cell in our DFT code, with starts or steps proposed by the learned potential PET-MAD, and its Berry phases, 2 runs (4 atoms): 20 to 24 s each on 8 vCPUs (AMD EPYC).", "PBEsol single points in our DFT code, with a search for lower electronic states, 2 runs (215 to 216 atoms): 152 to 235 s each on 16 vCPUs (AMD EPYC, Intel Xeon).", "LDA relaxation of the unit cell in our DFT code, with starts or steps proposed by the learned potential PET-MAD, and its Berry phases, 2 runs (4 atoms): 17 to 24 s each on 8 vCPUs (AMD EPYC).", "LDA single points in our DFT code, with a search for lower electronic states, 2 runs (215 to 216 atoms): 189 to 260 s each on 16 vCPUs (Intel Xeon, Intel Xeon 6975P-C).", "HSE06 relaxation of the unit cell in our DFT code, with starts or steps proposed by the learned potential PET-MAD, 2 runs (4 atoms): 19 to 27 s each on 8 vCPUs (AMD EPYC).", "HSE06 single points in our DFT code, with a search for lower electronic states (216 atoms): 5,883 s on 16 vCPUs (Intel Xeon).", "HSE06 single points in our DFT code, with a search for lower electronic states (215 atoms): 96 s on one H100."]}